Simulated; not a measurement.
{"subject": "Diffusion of one Au adatom on Ni(111) under 3% of biaxial compression", "series": ["Adatoms on Ni(111) under 3% of biaxial compression, in which the adatom changes", "Au adatoms on Ni(111), under strain, in which the biaxial strain changes"], "substrate": "The cell has Ni₆₄ and one adatom, in 9.75 × 9.75 Å at 60°, and is 22.0 Å high. It was cut from the fcc crystal (a = 3.554 Å in RPBE), with close-packed rows along x, and its lowest 32 atoms are held. In RPBE the slab's moments of over 0.3 μB are all parallel. The clean slab was relaxed in each semilocal method, also from one random shake, which found nothing lower by over 0.02 eV. No other reconstruction was tried, whatever the real face does.", "method": {"RPBE": "Plane-wave PAW in the DFT code, with a cutoff of 420 eV (the middle of a smooth one), 3 × 3 k-points centred on Γ, Gaussian smearing of 0.15 eV extrapolated to zero, and a dipole correction. Spin is collinear, with a free moment. Each site and saddle is converged to 0.03 eV/Å on DFT's own forces, and each saddle's DFT curvature along its path is negative or nearly zero, unless a doubt says otherwise. Forces had an SCF tolerance of 1e-6 eV an atom, which is looser than the default. Each energy had the default, and the program's search for lower electronic states. In a magnetic slab that search keeps the order of the slab's moments.", "r²SCAN+rVV10": "Converged in the same way at its own lattice constant (-2.5%), with a cutoff of 510 eV. Its points began at RPBE's, and it had no search of its own for other sites or paths.", "search": "The learned potential PET-OMat-S v1.0.0, corrected to this case's 9 RPBE points, proposed the structures. From 6 unlike places it found 2 sites and traced 1 path between sites, and 4 exchanges with one surface atom, of which DFT followed the lowest if it came within about 0.6 eV of the hops. Every energy here is DFT's, but which sites a saddle joins, and the stability of each point in other directions, rest on that corrected potential. An exchange that DFT didn't follow can still end far below the adatom's lowest site.", "left_out": "The energies have no zero-point or thermal part, and no spin–orbit coupling. The cell is neutral, and the surface has no defects but those named."}, "known_errors": ["No measurement on a strained, capped, alloyed or partly covered metal was compared. Against 87 measured barriers on flat faces, mostly of metals, r²SCAN+rVV10's median error is 26% (0.08 eV), more often too high than too low, which misses our mark of 20%. Between cases that share an adatom or a substrate and differ by over 0.1 eV, it has the right order in 169 of 186 pairs, with a mean error of 47% of the mean difference. The measurements have errors too, and those of different laboratories sometimes differ severalfold. On the 67 that all three have, the median errors are 25% in r²SCAN+rVV10, 26% in PBEsol and 19% in RPBE.", "Against 26 measured adsorption energies of metal atoms, nearly all on metals, r²SCAN+rVV10's median error is 26% (0.53 eV; always guessing the measured median gives 15%), and it binds too strongly in 21. That misses our mark of 10%.", "A harder search from other starts, begun on another potential, was made for 24 random cases of this sort. It changed none of 31 barriers by over 0.03 eV, and 2 more had a value in only one of the searches. Rearranged structures are only met by chance, and it met one over 0.1 eV below the usual search's lowest in 1 of those cases. In one its lowest site was 1.6 eV (20%) higher.", "In 15 random cases on flat metals, two more layers with a finer k-mesh and more vacuum changed barriers by a mean of 0.01 eV (2% of their mean size) and at most 0.03 eV, and adsorption energies by a mean of 0.04 eV (1% or less of their mean size) and at most 0.14 eV. In 1 case the larger cell gave no barrier. In one more the two cells' lowest sites were unlike structures, 2.8 eV apart.", "In 11 random cases on flat metals, a wider cell changed barriers by a mean of 0.01 eV (3% of their mean size) and at most 0.07 eV, and adsorption energies by a mean of 0.04 eV (1% of their mean size) and at most 0.11 eV. In one more the two cells' lowest sites were unlike structures, 1.1 eV apart."], "meanings": "An adsorption energy is from the clean slab and the free atom, and is negative where the atom binds. A barrier for hopping is the highest saddle on the lowest route that was found from the adatom's lowest site to a copy of it, less that site's energy. A structure counts as rearranged, and not as a site, if an atom of the slab has left its place, or if the adatom lies over 2 Å below where it would touch the slab from above (by covalent radii).", "energies_eV": {"barrier for hopping, in the easiest direction": {"RPBE": 0.06, "r²SCAN+rVV10": 0.075}, "adsorption energy": {"RPBE": -2.474, "r²SCAN+rVV10": -3.489}}, "rates_per_second": {"about": "At 25, 100, 250 and 400 °C, for crossing one copy of that saddle from the site that its barrier counts from, by transition-state theory with no tunnelling or recrossing. Every method takes RPBE's prefactors, which treat the adatom alone, on a held slab, as a quantum harmonic oscillator. The prefactors haven't been checked against measurements, and an error of 0.1 eV in a barrier changes a rate 49-fold at 25 °C and 5.6-fold at 400 °C.", "hopping, in the easiest direction": {"prefactor": "9.5e11, 9.5e11, 9.5e11, 9.5e11 (from vibrations of 1.2, 1.2 and 3.3 THz at the site, and 1.6 and 3.3 THz across the saddle)", "RPBE": "9.2e10, 1.5e11, 2.5e11, 3.4e11", "r²SCAN+rVV10": "5.1e10, 9.2e10, 1.8e11, 2.6e11"}}, "routes_in_RPBE": {"barrier for hopping, in the easiest direction": "Routes of this height span the whole plane. On the corrected potential one of them has 2 moves, of 1.4 and 1.4 Å, and advances by (-1.2, -2.1) Å."}, "sites_and_saddles_in_RPBE": {"lowest site": {"place": "an fcc hollow (above no atom of the second layer)", "nearest_neighbours_A": "3 Ni at 2.57", "height_over_the_clean_slab's_outermost_atom_A": 2.14, "most_displaced_atom_of_the_slab": "Ni, by 0.03 Å", "adatom's_Bader_charge_e": -0.24, "adatom's_Hirshfeld_moment_muB_along_the_top_layer's": 0.07, "change_in_the_work_function_eV": -0.29, "atoms_around_the_adatom_A": "Au 0.00 0.00 0.00; Ni 1.24 -0.72 -2.13; Ni 0.00 1.44 -2.13; Ni -1.24 -0.72 -2.13; Ni -2.44 1.41 -2.13; Ni 0.00 -2.82 -2.13; Ni 2.44 1.41 -2.13"}, "saddle of the hop": {"energy_over_the_lowest_site_eV": 0.06, "place": "a bridge", "nearest_neighbours_A": "2 Ni at 2.51, 1 Ni at 2.91, 1 Ni at 2.98", "height_over_the_clean_slab's_outermost_atom_A": 2.14, "most_displaced_atom_of_the_slab": "Ni, by 0.07 Å", "adatom's_Bader_charge_e": -0.24, "adatom's_Hirshfeld_moment_muB_along_the_top_layer's": 0.06, "change_in_the_work_function_eV": -0.28, "adatom's_rough_share_of_the_motion_along_the_path": 0.97, "atoms_around_the_adatom_A": "Au 0.00 0.00 0.00; Ni 1.26 0.04 -2.17; Ni -1.26 0.04 -2.17; Ni 0.00 -2.05 -2.06; Ni 0.00 2.14 -2.07; Ni 2.45 -2.07 -2.13; Ni -2.45 -2.07 -2.13; Ni 2.45 2.17 -2.14; Ni -2.45 2.17 -2.14"}, "other site 1": {"energy_over_the_lowest_site_eV": 0.019, "place": "an hcp hollow (above an atom of the second layer)", "nearest_neighbours_A": "3 Ni at 2.57", "height_over_the_clean_slab's_outermost_atom_A": 2.15, "most_displaced_atom_of_the_slab": "Ni, by 0.02 Å", "adatom's_Bader_charge_e": -0.23, "adatom's_Hirshfeld_moment_muB_along_the_top_layer's": 0.06, "change_in_the_work_function_eV": -0.28, "atoms_around_the_adatom_A": "Au 0.00 0.00 0.00; Ni 1.24 0.71 -2.14; Ni -1.24 0.71 -2.14; Ni 0.00 -1.43 -2.14; Ni 0.00 2.82 -2.14; Ni -2.44 -1.42 -2.14; Ni 2.45 -1.42 -2.14"}}, "clean_surface": {"work_function_eV": {"RPBE": 4.99, "r²SCAN+rVV10": 5.09}, "top_layer's_d_band_centre_from_the_Fermi_level_eV": {"RPBE": {"Ni": -1.49}}, "largest_Hirshfeld_moment_of_an_atom_muB": {"RPBE": 0.68, "r²SCAN+rVV10": 0.79}}, "free_atom": {"moment_muB": {"RPBE": 1.0, "r²SCAN+rVV10": 1.0}}, "run_times": ["r²SCAN+rVV10 relaxation of a bulk metal in the DFT code (1 atoms): 9 s on 8 vCPUs (AMD EPYC).", "r²SCAN+rVV10 relaxation of a clean slab (64 atoms): 324 s on 16 vCPUs (AMD EPYC).", "RPBE relaxation of a bulk metal in the DFT code (1 atoms): 8 s on 8 vCPUs (AMD EPYC).", "RPBE relaxation of a clean slab, 2 runs (64 atoms): 49 to 892 s each on 16 vCPUs (Intel Xeon 6975P-C).", "search for sites and paths on the learned potential PET-OMat-S v1.0.0 (65 atoms): 67 s on 8 vCPUs (Intel Xeon).", "RPBE single points that steer the search in the DFT code, 3 runs (65 atoms): 14 to 16 s each on one H100.", "search for sites and paths on the learned potential PET-OMat-S v1.0.0, corrected to the DFT points so far, 2 runs (65 atoms): 71 to 108 s each on 8 vCPUs (Intel Xeon).", "RPBE points that settle a minimum, and its search for lower states, in the DFT code, 2 runs (65 atoms): 22 to 28 s each on one H100.", "RPBE points that settle a saddle, and its search for lower states, in the DFT code (65 atoms): 32 s on one H100.", "RPBE single point of a clean slab, with the search for lower states, in the DFT code (64 atoms): 245 s on 16 vCPUs (AMD EPYC 9755).", "RPBE states of a free atom in the DFT code (1 atoms): 9 s on 8 vCPUs (AMD EPYC).", "RPBE single points for the adatom's vibrations in the DFT code, 2 runs (65 atoms): 24 to 25 s each on one H100.", "r²SCAN+rVV10 single point of a clean slab, with the search for lower states, in the DFT code (64 atoms): 583 s on 16 vCPUs (AMD EPYC 9755).", "r²SCAN+rVV10 states of a free atom in the DFT code (1 atoms): 33 s on 8 vCPUs (AMD EPYC).", "r²SCAN+rVV10 points that settle a minimum, and its search for lower states, in the DFT code, 2 runs (65 atoms): 30 to 31 s each on one H100.", "r²SCAN+rVV10 points that settle a saddle, and its search for lower states, in the DFT code (65 atoms): 47 s on one H100."]}